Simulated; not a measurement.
{"formula": "Fe2Co3Al", "space_group": "Cmmm", "property": "magnetic moments under pressure", "method": {"name": "r²SCAN, from cells of slightly less and more volume with the shape and atoms relaxed, at 0 K", "program": "dft", "known_error": "In our tests of r²SCAN on three strongly magnetic metals, the net moment's fall with pressure was within 12% of the measured one in two of them, but three times too small in YFe₂, and in 29 crystals whose d ln m/d ln V was 1 or more, another meta-GGA found no magnetic order in half, and typically differed by a factor of two in the rest."}, "notes": ["The remaining notes are on the crystal's structure and ground state.", "r²SCAN puts the magnetic metals Cr, Fe and Co too low in energy beside many of their compounds, so one that has been made can seem unstable, most of all where that element is among its competing phases.", "r²SCAN can give a metal moments that are too large, or that the real one lacks, and can choose the wrong order."], "values": {"log_moment_slope_with_log_volume": 0.3, "hydrostatic_bulk_modulus_GPa": 204}, "structure": {"cell": {"a": 4.004, "b": 12.03, "c": 2.846}, "sites": [["Fe", "4i", 0, 0.3352, 0], ["Co", "2c", 0.5, 0, 0.5], ["Co", "4j", 0, 0.1711, 0.5], ["Al", "2a", 0, 0, 0]], "relaxed_in": "r²SCAN", "starting_structure": "a calculated one from the Alexandria database"}, "ground_state": {"method": "r²SCAN", "program": "dft", "energy_above_hull_meV_per_atom": 16, "magnetic_order": "ferromagnetic"}, "notes_on_the_results": {"notes": ["With 2% less and more volume (steps of 0.02 in ln V), and the shape and atoms relaxed, in the same magnetic order, the pressure changes by +4.27 and −3.90 GPa, which is a bulk modulus of 204 GPa. Each 1% of volume changes a by 0.33%, b by 0.34% and c by 0.33%.", "The integral of the spin density's size, which is 1.96 μB per atom, changes by −0.61% when squeezed and by +0.60% when stretched, so d ln m/d ln V is 0.30. The net moment changes by −0.004 and +0.001 μB per formula unit."]}, "run_times": {"this_property": ["r²SCAN relaxation in a fixed cell, 8 runs (6 atoms, 1,152 k-points, spin-polarised): from 14 s (1 step) to 27 s (4 steps) on 16 vCPUs (AMD EPYC), summing to 2.6 min."]}}